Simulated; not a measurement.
{"material": "PdCu₃ on ZnO(000-1)", "family": "contacts to zinc oxide and gallium oxide", "design": {"semiconductor": "ZnO", "face": "(000-1)", "contact": "PdCu3"}, "name": "PdCu₃ on ZnO(000-1)", "semiconductor": "ZnO", "semiconductor_face": "(000-1)", "contact": "PdCu3", "contact_structure": "relaxed from COD 5910109", "contact_space_group": "Pm-3m", "spin": "none, so any magnetic order is left out", "terminating_element": null, "segregated_element": null, "method": "Periodic cells of alternating semiconductor and contact, each with two interfaces and its own orientation of the contact, which takes the strain. The learned potential PET-MAD chose each cell's endings and arrangement. Our DFT code then relaxed all but the semiconductor's middle in r²SCAN (PAW, 480 eV). A barrier joins r²SCAN's Fermi level to the bulk's HSE06 band edges through the electrostatic potential in that middle, with spin–orbit coupling in the valence edge. It is the named face's, and the interface energy is the mean of that face's and the opposite one's. The interface energy is against the bulk semiconductor and the strained contact, whose strain energy is the learned potential's, at the chemical potentials given, which are in the middle of any range that is left free, and against the pure element for any added atoms. That with no reservoir has each cell at the potentials that favour it least, of those that the two crystals allow. A relaxation has settled once its forces are under 0.12 eV/Å and the next step promises under 0.03 eV, or once they are under 0.35 eV/Å and two steps have gained under 0.03 eV.", "check_against_measurements": {"summary": "This method failed its comparison with measurements on such contacts. Against published electron barriers of 28 contacts on ZnO and β-Ga₂O₃, it was 0.57 eV off (root mean square), and 0.28 eV too low on average. The difference between two contacts was 0.75 eV off, which is worse than the 0.25 eV of predicting none, as it makes barriers vary with the metal far more than measured ones do. Compounds and interface energies are unchecked. That comparison came before the search was made to favour stoichiometric faces, and a rerun of most of its cases was still worse than predicting none. The calculated gaps of ZnO and β-Ga₂O₃ are only 2.50 and 4.19 eV, against a measured 3.35 (as quoted in Allen's thesis, University of Canterbury, 2008) and 4.88 (as quoted by Mock et al., Physical Review B 96, 245205, 2017), so hole barriers are probably too low. So these values are this method's, and aren't known to be a real contact's.", "properties": {}}, "notes": ["with one cell, the barrier is that of the arrangement found, and another search could give a different one", "on this polar face the barrier is rough, as the potential's slope in the semiconductor's middle is followed in a straight line to the face", "every interface is clean and at 0 K; the search lets the outer 3 to 4 Å of each crystal mix, which for a reactive metal can take up most or all of the contact, as that may be only 11 Å thick", "the search is short and can miss the lowest arrangement, and the barriers have no image lowering or band bending", "the k-mesh is shifted to leave out the zone's centre, so states at a band's very edge aren't sampled; a negative barrier means that the Fermi level lies in the band, and its size is rough", "VASP supplied the band edges' small steps from the k-mesh to the true extrema, and the spin–orbit shift", "in choosing the cells, any more or less O than a stoichiometric face has was priced at whichever end of the semiconductor's range of chemical potentials favours it least", "the search could add or remove outer atoms, so the element that meets the contact needn't be the one that usually ends this face"], "electron_barrier_eV": 0.39, "hole_barrier_eV": 2.11, "hse06_band_gap_eV": 2.5, "interface_energy_J_per_m2": 1.33, "interface_energy_with_no_reservoir_J_per_m2": 1.36, "values_are": "means over the cells", "cells_without_a_result": 0, "barrier_standard_error_eV": 0.27, "barrier_standard_error_is": "from the 0.27 eV by which such a contact's cells usually scatter", "chemical_potentials_against_the_elements_eV": {"Zn": -1.64, "O": -1.64, "Pd": -0.2, "Cu": -0.07}, "cells": [{"contact_face": "(111)", "contact_strains_percent": [-4.8, -4.8], "area_angstrom2": 63.6, "formula": "Cu61O63Pd19Zn63", "electron_barrier_eV": 0.39, "hole_barrier_eV": 2.11, "interface_energy_J_per_m2": 1.33, "rough_electron_barrier_at_the_opposite_face_eV": 0.53, "k_mesh": [4, 4, 1], "largest_force_eV_per_angstrom": 0.081, "relaxation_settled": true, "thickest_mixed_layer_angstrom": 0.0, "contact_atoms": 80, "contact_atoms_over_3.6_angstrom_from_the_semiconductors": 60, "structure_from_the_learned_potential": {"lattice_angstrom": [[6.478, 5.61, 0.0], [-8.097, 2.805, 0.0], [-0.056, -0.044, 38.725]], "species": ["Cu", "Cu", "Cu", "Cu", "Cu", "Pd", "Cu", "Cu", "Cu", "Cu", "Pd", "Pd", "Pd", "Pd", "Cu", "Pd", "Cu", "Cu", "Cu", "Cu", "Cu", "Cu", "Cu", "Cu", "Zn", "Zn", "Zn", "Zn", "Zn", "Zn", "O", "O", "O", "O", "O", "O", "O", "Zn", "Zn", "Zn", "Zn", "Zn", "Zn", "Zn", "Zn", "O", "O", "O", "O", "O", "O", "O", "Zn", "Zn", "Zn", "Zn", "Zn", "Zn", "Zn", "O", "O", "O", "O", "O", "O", "O", "Zn", "Zn", "Zn", "Zn", "Zn", "Zn", "Zn", "O", "O", "O", "O", "O", "O", "O", "Zn", "Zn", "Zn", "Zn", "Zn", "Zn", "Zn", "O", "O", "O", "O", "O", "O", "O", "Zn", "Zn", "Zn", "Zn", "Zn", "Zn", "Zn", "O", "O", "O", "O", "O", "O", "O", "Zn", "Zn", "Zn", "Zn", "Zn", "Zn", "Zn", "O", "O", "O", "O", "O", "O", "O", "Zn", "Zn", "Zn", "Zn", "Zn", "Zn", "Zn", "O", "O", "O", "O", "O", "O", "O", "Zn", "Zn", "Zn", "Zn", "Zn", "Zn", "Zn", "O", "O", "O", "O", "O", "O", "O", "Cu", "Cu", "Cu", "Cu", "Pd", "Cu", "Cu", "Cu", "Pd", "Pd", "Cu", "Cu", "Pd", "Cu", "Cu", "Cu", "Cu", "Cu", "Cu", "Cu", "Cu", "Cu", "Cu", "Cu", "Cu", "Cu", "Cu", "Cu", "Cu", "Pd", "Pd", "Pd", "Cu", "Cu", "Cu", "Cu", "Cu", "Cu", "Cu", "Cu", "Cu", "Pd", "Pd", "Pd", "Cu", "Cu", "Cu", "Cu", "Cu", "Cu", "Cu", "Cu", "Cu", "Pd", "Pd", "Pd"], "cartesian_positions_angstrom": [[-0.79, 5.156, -15.328], [-4.015, 2.354, -15.339], [0.023, 0.961, -15.34], [4.082, 6.092, -15.278], [-3.223, 4.686, -15.273], [0.027, 7.499, -15.403], [-5.651, 4.238, -15.341], [0.834, 3.302, -15.278], [1.657, 5.63, -15.335], [-2.409, 7.018, -15.332], [3.264, 3.759, -15.273], [-1.592, 2.823, -15.24], [2.714, 6.589, -13.118], [1.092, 1.876, -13.124], [-5.371, 2.844, -13.257], [-2.115, 5.634, -13.11], [0.306, 6.094, -13.248], [-1.338, 7.965, -13.255], [-4.574, 5.157, -13.06], [1.907, 4.244, -13.057], [4.354, 4.698, -13.056], [-1.324, 1.406, -13.032], [-0.5, 3.774, -13.026], [-2.965, 3.306, -13.034], [3.232, 5.61, -10.783], [-3.242, 5.634, -10.781], [1.634, 2.815, -10.781], [-4.819, 2.792, -10.826], [-0.038, 5.603, -10.823], [-1.618, 8.468, -10.826], [-3.228, 3.75, -10.108], [-0.006, 3.746, -10.109], [-1.62, 0.957, -10.108], [3.241, 3.752, -10.094], [1.591, 6.542, -10.124], [-6.448, 3.732, -10.128], [-1.616, 6.591, -10.121], [-1.619, 2.816, -10.8], [3.24, 3.747, -8.105], [1.611, 6.551, -8.137], [-6.47, 3.74, -8.14], [-1.615, 6.561, -8.135], [-1.618, 0.944, -8.119], [-0.001, 3.747, -8.119], [-3.237, 3.747, -8.119], [-1.618, 2.813, -7.508], [-0.004, 5.617, -7.514], [-8.093, 2.818, -7.514], [-4.854, 2.808, -7.515], [1.619, 2.806, -7.517], [-3.231, 5.62, -7.515], [3.235, 5.623, -7.516], [-4.858, 2.808, -5.53], [-3.236, 5.614, -5.528], [-1.619, 2.809, -5.524], [-0.001, 5.614, -5.53], [0.001, 0.004, -5.53], [1.619, 2.805, -5.53], [3.236, 5.615, -5.529], [-6.476, 3.743, -4.909], [3.239, 3.744, -4.912], [-3.239, 3.745, -4.91], [-1.618, 6.551, -4.909], [-1.62, 0.938, -4.91], [0.002, 3.743, -4.91], [1.618, 6.549, -4.909], [-6.478, 3.74, -2.929], [3.239, 3.74, -2.929], [-3.239, 3.74, -2.929], [-1.619, 6.545, -2.929], [-1.619, 0.935, -2.929], [0.0, 3.74, -2.929], [1.619, 6.545, -2.929], [-4.858, 2.805, -2.296], [-3.239, 5.61, -2.296], [-1.619, 2.805, -2.296], [0.0, 5.61, -2.296], [0.0, 0.0, -2.296], [1.619, 2.805, -2.296], [3.239, 5.61, -2.296], [-4.858, 2.805, -0.316], [-3.239, 5.61, -0.316], [-1.619, 2.805, -0.316], [0.0, 5.61, -0.316], [0.0, 0.0, -0.316], [1.619, 2.805, -0.316], [3.239, 5.61, -0.316], [-6.478, 3.74, 0.316], [3.239, 3.74, 0.316], [-3.239, 3.74, 0.316], [-1.619, 6.545, 0.316], [-1.619, 0.935, 0.316], [0.0, 3.74, 0.316], [1.619, 6.545, 0.316], [-6.478, 3.74, 2.296], [3.239, 3.74, 2.296], [-3.239, 3.74, 2.296], [-1.619, 6.545, 2.296], [-1.619, 0.935, 2.296], [0.0, 3.74, 2.296], [1.619, 6.545, 2.296], [-4.858, 2.805, 2.929], [-3.239, 5.61, 2.929], [-1.619, 2.805, 2.929], [0.0, 5.61, 2.929], [0.0, 0.0, 2.929], [1.619, 2.805, 2.929], [3.239, 5.61, 2.929], [-4.863, 2.8, 4.901], [-3.237, 5.608, 4.908], [-1.622, 2.801, 4.914], [-0.001, 5.609, 4.906], [-0.001, -0.012, 4.906], [1.619, 2.798, 4.903], [3.233, 5.605, 4.904], [-6.48, 3.735, 5.537], [3.236, 3.736, 5.534], [-3.248, 3.737, 5.529], [-1.618, 6.538, 5.55], [-1.621, 0.924, 5.524], [0.004, 3.739, 5.528], [1.619, 6.545, 5.542], [-6.486, 3.731, 7.509], [3.236, 3.733, 7.506], [-1.617, 0.902, 7.497], [-3.275, 3.734, 7.504], [1.62, 6.548, 7.515], [0.019, 3.749, 7.501], [-1.609, 6.524, 7.533], [-1.623, 2.799, 8.038], [-3.247, 5.602, 8.136], [3.231, 5.601, 8.15], [1.624, 2.792, 8.153], [-1.616, 8.403, 8.149], [0.02, 5.606, 8.168], [-4.881, 2.798, 8.182], [-1.622, 2.799, 9.978], [3.233, 5.583, 10.118], [1.631, 2.794, 10.123], [-3.248, 5.594, 10.11], [-1.612, 8.392, 10.128], [-4.914, 2.797, 10.163], [0.043, 5.61, 10.155], [-0.016, 3.718, 10.651], [-3.245, 3.699, 10.636], [-1.604, 6.526, 10.67], [-1.616, 0.943, 10.633], [3.236, 3.726, 10.759], [1.643, 6.546, 10.847], [-6.511, 3.742, 10.845], [-0.427, 3.616, 12.511], [-2.975, 3.391, 12.501], [-1.534, 1.266, 12.503], [2.326, 6.569, 12.676], [-2.045, 5.873, 12.695], [3.387, 3.684, 12.666], [1.212, 1.514, 12.672], [-0.022, 7.442, 12.885], [0.531, 4.676, 14.565], [-4.397, 3.709, 14.527], [-2.743, 1.832, 14.569], [-0.292, 2.279, 14.56], [5.386, 5.519, 14.545], [-1.913, 4.173, 14.62], [2.951, 5.117, 14.634], [2.114, 2.785, 14.623], [-3.541, 6.016, 14.749], [1.342, 6.985, 14.85], [-6.793, 3.25, 14.845], [-1.094, 6.501, 14.904], [-5.682, 4.176, 16.858], [4.008, 6.045, 16.783], [-0.825, 5.084, 16.888], [-4.07, 2.327, 16.855], [-2.473, 6.99, 16.905], [0.775, 3.224, 16.78], [-3.266, 4.633, 16.823], [-0.057, 0.89, 16.852], [1.58, 5.56, 16.87], [3.198, 3.707, 16.871], [-1.648, 2.762, 16.796], [-0.026, 7.449, 17.002], [1.852, 4.171, 19.048], [-2.992, 3.236, 19.027], [-1.395, 7.917, 19.091], [-4.618, 5.109, 19.045], [-1.384, 1.368, 19.023], [0.24, 6.029, 19.092], [4.281, 4.639, 19.051], [-0.575, 3.696, 19.03], [-5.414, 2.782, 19.088], [2.675, 6.509, 19.02], [-2.194, 5.567, 19.051], [1.046, 1.84, 19.014], [1.33, 6.978, 21.199], [-3.547, 6.048, 21.244], [-0.307, 2.31, 21.236], [2.938, 5.11, 21.235], [-1.92, 4.169, 21.253], [-6.78, 3.255, 21.197], [-2.723, 1.842, 21.24], [-1.12, 6.507, 21.211], [2.128, 2.777, 21.232], [-4.34, 3.715, 21.235], [5.359, 5.584, 21.237], [0.508, 4.635, 21.24]]}, "structure_relaxed_in_r2scan": {"lattice_angstrom": [[6.478, 5.61, 0.0], [-8.097, 2.805, 0.0], [-0.07, 0.002, 38.796]], "species": ["Cu", "Cu", "Cu", "Cu", "Cu", "Pd", "Cu", "Cu", "Cu", "Cu", "Pd", "Pd", "Pd", "Pd", "Cu", "Pd", "Cu", "Cu", "Cu", "Cu", "Cu", "Cu", "Cu", "Cu", "Zn", "Zn", "Zn", "Zn", "Zn", "Zn", "O", "O", "O", "O", "O", "O", "O", "Zn", "Zn", "Zn", "Zn", "Zn", "Zn", "Zn", "Zn", "O", "O", "O", "O", "O", "O", "O", "Zn", "Zn", "Zn", "Zn", "Zn", "Zn", "Zn", "O", "O", "O", "O", "O", "O", "O", "Zn", "Zn", "Zn", "Zn", "Zn", "Zn", "Zn", "O", "O", "O", "O", "O", "O", "O", "Zn", "Zn", "Zn", "Zn", "Zn", "Zn", "Zn", "O", "O", "O", "O", "O", "O", "O", "Zn", "Zn", "Zn", "Zn", "Zn", "Zn", "Zn", "O", "O", "O", "O", "O", "O", "O", "Zn", "Zn", "Zn", "Zn", "Zn", "Zn", "Zn", "O", "O", "O", "O", "O", "O", "O", "Zn", "Zn", "Zn", "Zn", "Zn", "Zn", "Zn", "O", "O", "O", "O", "O", "O", "O", "Zn", "Zn", "Zn", "Zn", "Zn", "Zn", "Zn", "O", "O", "O", "O", "O", "O", "O", "Cu", "Cu", "Cu", "Cu", "Pd", "Cu", "Cu", "Cu", "Pd", "Pd", "Cu", "Cu", "Pd", "Cu", "Cu", "Cu", "Cu", "Cu", "Cu", "Cu", "Cu", "Cu", "Cu", "Cu", "Cu", "Cu", "Cu", "Cu", "Cu", "Pd", "Pd", "Pd", "Cu", "Cu", "Cu", "Cu", "Cu", "Cu", "Cu", "Cu", "Cu", "Pd", "Pd", "Pd", "Cu", "Cu", "Cu", "Cu", "Cu", "Cu", "Cu", "Cu", "Cu", "Pd", "Pd", "Pd"], "cartesian_positions_angstrom": [[-0.786, 5.157, -15.355], [-4.013, 2.355, -15.36], [0.026, 0.96, -15.368], [4.091, 6.09, -15.304], [-3.224, 4.684, -15.298], [0.03, 7.501, -15.426], [-5.648, 4.237, -15.375], [0.835, 3.305, -15.306], [1.66, 5.63, -15.365], [-2.406, 7.017, -15.344], [3.264, 3.76, -15.284], [-1.592, 2.824, -15.262], [2.721, 6.592, -13.133], [1.098, 1.885, -13.149], [-5.365, 2.854, -13.27], [-2.113, 5.637, -13.115], [0.31, 6.098, -13.255], [-1.338, 7.975, -13.264], [-4.568, 5.158, -13.057], [1.907, 4.252, -13.054], [4.362, 4.708, -13.056], [-1.319, 1.413, -13.033], [-0.494, 3.781, -13.026], [-2.962, 3.312, -13.035], [3.221, 5.609, -10.79], [-3.24, 5.632, -10.785], [1.628, 2.804, -10.794], [-4.823, 2.798, -10.832], [-0.032, 5.593, -10.829], [-1.632, 8.455, -10.827], [-3.231, 3.751, -10.099], [-0.004, 3.736, -10.1], [-1.632, 0.948, -10.1], [3.235, 3.746, -10.097], [1.588, 6.543, -10.122], [-6.459, 3.724, -10.128], [-1.615, 6.58, -10.117], [-1.622, 2.813, -10.778], [3.238, 3.745, -8.12], [1.61, 6.551, -8.149], [-6.474, 3.737, -8.154], [-1.615, 6.557, -8.145], [-1.621, 0.941, -8.126], [-0.001, 3.744, -8.126], [-3.239, 3.745, -8.125], [-1.62, 2.81, -7.497], [-0.004, 5.614, -7.504], [-8.095, 2.814, -7.505], [-4.858, 2.807, -7.506], [1.619, 2.801, -7.508], [-3.234, 5.619, -7.506], [3.231, 5.618, -7.507], [-4.859, 2.808, -5.534], [-3.237, 5.615, -5.532], [-1.62, 2.808, -5.526], [-0.0, 5.614, -5.532], [0.001, 0.004, -5.533], [1.619, 2.805, -5.534], [3.236, 5.614, -5.532], [-6.477, 3.742, -4.901], [3.238, 3.743, -4.904], [-3.24, 3.745, -4.902], [-1.619, 6.549, -4.902], [-1.62, 0.937, -4.902], [0.002, 3.743, -4.902], [1.618, 6.549, -4.901], [-6.478, 3.74, -2.929], [3.239, 3.74, -2.929], [-3.239, 3.74, -2.929], [-1.619, 6.545, -2.929], [-1.619, 0.935, -2.929], [0.0, 3.74, -2.929], [1.619, 6.545, -2.929], [-4.858, 2.805, -2.296], [-3.239, 5.61, -2.296], [-1.619, 2.805, -2.296], [0.0, 5.61, -2.296], [0.0, 0.0, -2.296], [1.619, 2.805, -2.296], [3.239, 5.61, -2.296], [-4.858, 2.805, -0.316], [-3.239, 5.61, -0.316], [-1.619, 2.805, -0.316], [0.0, 5.61, -0.316], [0.0, 0.0, -0.316], [1.619, 2.805, -0.316], [3.239, 5.61, -0.316], [-6.478, 3.74, 0.316], [3.239, 3.74, 0.316], [-3.239, 3.74, 0.316], [-1.619, 6.545, 0.316], [-1.619, 0.935, 0.316], [0.0, 3.74, 0.316], [1.619, 6.545, 0.316], [-6.478, 3.74, 2.296], [3.239, 3.74, 2.296], [-3.239, 3.74, 2.296], [-1.619, 6.545, 2.296], [-1.619, 0.935, 2.296], [0.0, 3.74, 2.296], [1.619, 6.545, 2.296], [-4.858, 2.805, 2.929], [-3.239, 5.61, 2.929], [-1.619, 2.805, 2.929], [0.0, 5.61, 2.929], [0.0, 0.0, 2.929], [1.619, 2.805, 2.929], [3.239, 5.61, 2.929], [-4.86, 2.802, 4.9], [-3.235, 5.61, 4.908], [-1.621, 2.803, 4.914], [-0.0, 5.61, 4.906], [0.0, -0.011, 4.906], [1.621, 2.8, 4.902], [3.234, 5.606, 4.902], [-6.478, 3.736, 5.528], [3.238, 3.737, 5.531], [-3.248, 3.739, 5.527], [-1.617, 6.538, 5.545], [-1.621, 0.925, 5.518], [0.007, 3.739, 5.522], [1.62, 6.546, 5.534], [-6.48, 3.732, 7.501], [3.239, 3.734, 7.505], [-1.62, 0.906, 7.493], [-3.271, 3.739, 7.506], [1.622, 6.55, 7.509], [0.023, 3.745, 7.499], [-1.606, 6.527, 7.532], [-1.621, 2.8, 8.031], [-3.244, 5.606, 8.133], [3.231, 5.601, 8.143], [1.629, 2.791, 8.146], [-1.614, 8.41, 8.126], [0.024, 5.603, 8.148], [-4.878, 2.797, 8.171], [-1.62, 2.806, 9.979], [3.233, 5.588, 10.12], [1.641, 2.791, 10.122], [-3.231, 5.61, 10.118], [-1.609, 8.406, 10.111], [-4.902, 2.8, 10.16], [0.046, 5.61, 10.143], [-0.005, 3.719, 10.626], [-3.24, 3.71, 10.616], [-1.582, 6.546, 10.638], [-1.615, 0.946, 10.608], [3.243, 3.729, 10.753], [1.642, 6.548, 10.826], [-6.503, 3.738, 10.827], [-0.405, 3.621, 12.498], [-2.973, 3.375, 12.489], [-1.516, 1.27, 12.489], [2.32, 6.572, 12.666], [-2.05, 5.854, 12.683], [3.373, 3.687, 12.672], [1.216, 1.512, 12.661], [-0.042, 7.432, 12.886], [0.52, 4.672, 14.557], [-4.403, 3.694, 14.498], [-2.741, 1.819, 14.558], [-0.297, 2.27, 14.546], [5.389, 5.507, 14.516], [-1.918, 4.157, 14.612], [2.949, 5.115, 14.629], [2.107, 2.776, 14.616], [-3.538, 5.999, 14.751], [1.341, 6.974, 14.849], [-6.798, 3.248, 14.845], [-1.106, 6.484, 14.913], [-5.678, 4.162, 16.865], [4.008, 6.03, 16.786], [-0.826, 5.071, 16.899], [-4.069, 2.314, 16.852], [-2.475, 6.978, 16.905], [0.773, 3.209, 16.779], [-3.262, 4.619, 16.834], [-0.058, 0.873, 16.86], [1.576, 5.545, 16.877], [3.196, 3.692, 16.872], [-1.648, 2.745, 16.806], [-0.027, 7.437, 17.007], [1.848, 4.173, 19.062], [-2.994, 3.239, 19.044], [-1.399, 7.92, 19.11], [-4.622, 5.114, 19.062], [-1.388, 1.368, 19.044], [0.236, 6.031, 19.111], [4.277, 4.644, 19.066], [-0.578, 3.699, 19.049], [-5.415, 2.787, 19.102], [2.669, 6.512, 19.034], [-2.199, 5.572, 19.073], [1.043, 1.843, 19.025], [1.326, 6.994, 21.231], [-3.549, 6.062, 21.287], [-0.311, 2.326, 21.267], [2.934, 5.126, 21.264], [-1.924, 4.183, 21.286], [-6.786, 3.274, 21.219], [-2.728, 1.858, 21.272], [-1.125, 6.522, 21.245], [2.124, 2.795, 21.263], [-4.347, 3.731, 21.262], [5.355, 5.596, 21.27], [0.504, 4.654, 21.271]]}}], "run_times": ["structure search with the learned potential PET-MAD (206 atoms): 1,126 s on 16 vCPUs (AMD EPYC).", "r²SCAN relaxation in our DFT code (206 atoms): 217 s on 16 vCPUs (AMD EPYC).", "r²SCAN single point in our DFT code (206 atoms): 722 s on 60 vCPUs (AMD EPYC)."]}